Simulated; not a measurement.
{"formula": "Na2B4O7", "space_group": "P-1", "property": "relaxed structure and ground state", "method": {"name": "rev-vdW-DF2", "program": "VASP 6.6.1", "in_general": "The crystal is relaxed with density functional theory in VASP, a plane-wave PAW code, using rev-vdW-DF2, a nonlocal van der Waals functional, with spin. DFT starts from a learned potential's guess (PET-MAD or PET-OMat) where that lies near the starting structure, and from the starting structure too where the guess goes far. A few collinear magnetic orders are tried wherever a moment survives, and the relaxation keeps the starting symmetry unless such an order lowers it. All this is at 0 K, for perfectly ordered crystals, without zero-point energy, spin–orbit coupling or a Hubbard U. VASP gives the energies, forces and stresses, and our own optimiser moves the atoms and the cell, with the stress corrected for the finite cutoff."}, "values": {"volume_Å3_per_atom": 11.32, "density_g_per_cm3": 2.27, "formation_energy_eV_per_atom": -2.457, "band_gap_eV": 4.45, "least_direct_gap_eV": 4.5, "magnetic_order": "none"}, "structure": {"cell": {"a": 6.546, "b": 8.614, "c": 10.494, "alpha": 93.32, "beta": 94.86, "gamma": 90.66}, "sites": [["Na", "2i", 0.0275, 0.0381, 0.2664], ["Na", "2i", 0.0589, 0.5779, 0.6446], ["Na", "2i", 0.3238, 0.16, 0.4807], ["Na", "2i", 0.3894, 0.3715, 0.885], ["B", "2i", 0.1096, 0.3229, 0.0766], ["B", "2i", 0.1553, 0.7386, 0.0934], ["B", "2i", 0.1735, 0.7791, 0.4775], ["B", "2i", 0.25, 0.7406, 0.8701], ["B", "2i", 0.3459, 0.5542, 0.3701], ["B", "2i", 0.384, 0.8136, 0.3016], ["B", "2i", 0.4297, 0.3222, 0.2292], ["B", "2i", 0.449, 0.9496, 0.7829], ["O", "2i", 0.0277, 0.8213, 0.5499], ["O", "2i", 0.0262, 0.7081, 0.8366], ["O", "2i", 0.0493, 0.306, 0.9449], ["O", "2i", 0.19, 0.8011, 0.2157], ["O", "2i", 0.1963, 0.6124, 0.447], ["O", "2i", 0.2841, 0.9055, 0.845], ["O", "2i", 0.3026, 0.7205, 0.0096], ["O", "2i", 0.3069, 0.368, 0.1104], ["O", "2i", 0.3179, 0.8763, 0.4269], ["O", "2i", 0.3517, 0.3974, 0.3473], ["O", "2i", 0.3589, 0.6365, 0.7867], ["O", "2i", 0.3984, 0.1523, 0.2467], ["O", "2i", 0.4508, 0.0993, 0.7443], ["O", "2i", 0.4697, 0.6557, 0.3157]], "relaxed_in": "rev-vdW-DF2", "starting_structure": "a measured one from the Crystallography Open Database", "before_relaxation": {"space_group": "P-1", "cell": {"a": 6.549, "b": 8.626, "c": 10.491, "alpha": 93.25, "beta": 94.87, "gamma": 90.84}, "sites": [["Na", "2i", 0.0229, 0.0362, 0.2725], ["Na", "2i", 0.0608, 0.5781, 0.6437], ["Na", "2i", 0.3247, 0.1606, 0.4823], ["Na", "2i", 0.3898, 0.367, 0.8875], ["B", "2i", 0.1079, 0.3192, 0.0778], ["B", "2i", 0.1555, 0.7444, 0.0909], ["B", "2i", 0.1715, 0.7778, 0.4741], ["B", "2i", 0.2507, 0.7399, 0.8685], ["B", "2i", 0.3445, 0.556, 0.3666], ["B", "2i", 0.3817, 0.8155, 0.2994], ["B", "2i", 0.4291, 0.3227, 0.2288], ["B", "2i", 0.4489, 0.9466, 0.7797], ["O", "2i", 0.0253, 0.8189, 0.5449], ["O", "2i", 0.0281, 0.7053, 0.8351], ["O", "2i", 0.049, 0.2966, 0.9473], ["O", "2i", 0.1913, 0.8067, 0.2124], ["O", "2i", 0.1965, 0.6127, 0.4443], ["O", "2i", 0.284, 0.9026, 0.8408], ["O", "2i", 0.3016, 0.7226, 0.008], ["O", "2i", 0.3049, 0.3636, 0.1101], ["O", "2i", 0.3144, 0.8756, 0.4243], ["O", "2i", 0.3513, 0.4007, 0.345], ["O", "2i", 0.3607, 0.6348, 0.7879], ["O", "2i", 0.4005, 0.1544, 0.2497], ["O", "2i", 0.4516, 0.096, 0.7425], ["O", "2i", 0.4653, 0.6584, 0.3116]]}}, "measured": ["Measured at 298 K: a = 6.549 Å, b = 8.626 Å, c = 10.491 Å, α = 93.25°, β = 94.87° and γ = 90.84° (Nishiyasu and Kyono, Journal of Mineralogical and Petrological Sciences, 2023; COD 1570775). The relaxed volume is 0.2% smaller. In the measured cell, the relaxed fractional coordinates put every atom within 0.09 Å of its measured place."], "notes_on_the_results": {"notes": ["Relaxed Na₂B₄O₇: space group P-1, 52 atoms in the primitive cell, 11.32 Å³ per atom, 2.27 g/cm³", "Neighbours: Na1 has 6 O at 2.27 to 2.86 Å [1 more O at 3.33 Å]. Na2 has 6 O at 2.28 to 2.71 Å. Na3 and Na4 have 7 O at 2.31 to 2.98 Å [more O from 3.28 Å]. B1, B2, B3, B5 and B8 have 3 O at 1.31 to 1.46 Å. B4, B6 and B7 have 4 O at 1.44 to 1.50 Å. O1 has 1 B at 1.31 Å and 3 Na (1 at 2.27, 1 at 2.31 and 1 at 2.38 Å). O2, O5, O11 and O12 have 2 B at 1.36 to 1.50 Å (117 to 124° apart) and 2 Na at 2.28 to 2.64 Å. O3, O4, O6 and O7 have 2 B at 1.36 to 1.50 Å (118 to 130° apart) and 1 Na at 2.33 to 2.43 Å. O8 and O14 have 2 B at 1.36 to 1.50 Å (115 to 124° apart) and 2 Na (1 at 2.37 to 2.47 and 1 at 2.82 to 2.98 Å). O9 has 2 B at 1.41 and 1.49 Å (113° apart) and 3 Na (1 at 2.48, 1 at 2.49 and 1 at 2.86 Å). O10 and O13 have 2 B at 1.36 to 1.50 Å (123 to 129° apart) and 2 Na at 2.56 to 2.90 Å. The shortest Na–B distance is 2.68 Å and Na–Na 2.98 Å.", "Formation energy: −2.457 eV per atom, from bcc Na (space group Im-3m), α-rhombohedral B (space group R-3m) and O₂ molecules.", "Magnetism: no moments survive from a start with parallel spins.", "Band gap (rev-vdW-DF2): 4.45 eV, indirect, from the zone-boundary point k = (0, 0.5, −0.5) to Γ. The least direct gap is 4.50 eV, at Γ. Here k is in the reciprocal axes of the conventional cell."]}, "run_times": {"this_calculation": ["The learned potential PET-MAD, first guess at the structure, which DFT may not use (52 atoms): 20 s on 4 vCPUs (Intel Xeon).", "VASP, rev-vdW-DF2 single point, 2 runs (52 atoms): 6.1 min (12 k-points, spin-polarised, light settings) and 14 min (40 k-points) on 32 vCPUs.", "The learned potential PET-OMat, finite-difference Hessian to precondition DFT's relaxation (52 atoms): 40 s on 4 vCPUs (AMD EPYC).", "VASP, rev-vdW-DF2 relaxation (52 atoms, 12 k-points, 4 steps): 7.6 min on 32 vCPUs (AMD EPYC).", "VASP, rev-vdW-DF2 single point with band energies (52 atoms, 18 k-points, bands at 101 k-points): 25 min on 32 vCPUs (AMD EPYC).", "Together these used 28 vCPU-hours."]}}